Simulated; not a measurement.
{"formula": "Bi2Ir2O7", "space_group": "Fd-3m", "property": "dilute substitutional solute", "of": {"solute": "Co"}, "method": {"name": "r²SCAN supercell, relaxed in a fixed cell and corrected for its strain", "program": "dft", "known_error": "In pure non-magnetic metals, plain r²SCAN missed 22 measured heats of solution by 0.13 eV on average and up to 0.5, 32 changes of volume by 0.6 Å³ and up to 3.8, with transition metals' the worst, and 18 bindings with a vacancy by 0.07 eV and up to 0.2, and all three heats at saturation were 0.3 to 0.7 eV too high; no compound was checked."}, "notes": ["One atom of Co took the place of one of Bi or Ir or O in a supercell of 88 atoms that repeats every 10.3 Å, and the atoms were relaxed in the fixed cell. Each of four unlike sites was calculated.", "An element's sites are numbered in the order in which the structure lists them.", "The values leave out spin–orbit coupling."], "caution": "Some of these results are doubtful; see the notes after them.", "structure": {"origin_choice": 2, "cell": {"a": 10.333}, "sites": [["Bi", "16c", 0, 0, 0], ["Ir", "16d", 0.5, 0.5, 0.5], ["O", "8a", 0.125, 0.125, 0.125], ["O", "48f", 0.4191, 0.125, 0.125]], "relaxed_in": "r²SCAN", "starting_structure": "a calculated one from the Materials Project"}, "values": {"replaces": "Bi", "heat_of_solution_from_its_element_eV": -1.67, "chemical_potential_of_the_replaced_atom_for_that_heat_from_its_element_eV": -1.61, "heat_of_solution_at_saturation_eV": 0.04, "change_of_volume_Å3_per_solute_atom": -9.4, "solute_moment_μB": 2.5}, "ground_state": {"method": "r²SCAN", "program": "dft", "energy_above_hull_meV_per_atom": 0, "magnetic_order": "none"}, "notes_on_the_results": {"notes": ["Those differ slightly, which adds to the error of any difference between the runs, and can by itself fail a check.", "Its heat of solution on Bi is −1.67 eV, counted from ferromagnetic fcc Co (space group Fm-3m, lower in r²SCAN than its usual form), so dissolving it gives off heat. That is for the growth of the host that favours the solute most, with a chemical potential, counted from the element at 0 K, of −1.61 eV for Bi, in equilibrium with O₂ gas at 1000 K and 1 bar and solid IrO₂ from the Materials Project. The heat would be −1.19 eV on Ir, 2.72 eV on O1 and 4.05 eV on O2, in the growth that favours each. So those differences needn't be site preferences. The Co prefers the site of Bi to that of Ir by 0.53 eV where the host is grown poorest in Bi, the site of Bi to that of Ir by 0.43 eV where it is poorest in Ir, and the site of Bi to that of Ir by 0.61 eV where it is poorest in O. At saturation the heat on Bi is 0.04 eV, with chemical potentials, counted from the elements at 0 K, of −1.72 eV for Co and −1.61 eV for Bi, in equilibrium with O₂ gas at 1000 K and 1 bar, solid IrO₂ from the Materials Project and solid Co₃O₄ from the Materials Project. The higher the heat at saturation, the less dissolves. r²SCAN puts the magnetic metal Co too low in energy beside many of its compounds, so a heat that is counted from it may be some tenths of an eV too high, above all where the solute loses its moment.", "With the Co on Bi, relaxing moves the nearest atoms: 8 O by between 0.40 Å inwards and 0.13 Å outwards. The Co ends 0.46 Å off the site, and as nearest neighbours has 8 O at 1.91 to 3.11 Å. By the cell's stress and the host's bulk modulus, each atom of Co would shrink the crystal by 9.4 Å³, or 75% of a mean atom's volume. For the fixed cell's strain, 0.04 eV has been taken off its energy there. For a large misfit, larger cells changed the heats by up to 0.2 eV in our three tests, and may change them by more. The Co has a moment of 2.45 μB. A real solute's may fluctuate or be screened, which this calculation can't show, and its size and heat depend on it. The cell has a net moment of 2.88 μB, along the solute's.", "On Ir the Co would change the volume by −2.6 Å³, has next to no moment, and has 6 O at 1.95 Å. On O1 it would change the volume by +6.6 Å³, ends 2.16 Å off the site, has a moment of 1.95 μB, and has 3 O at 2.00 Å. On O2 it would change the volume by +11.2 Å³, ends 0.62 Å off the site, has a moment of 1.62 μB, and has 2 Ir at 2.22 Å, 2 O at 2.39 Å and 1 Bi at 2.57 Å.", "No site between the atoms was calculated. Each cell was relaxed again after the Co had been pushed 0.3 Å off its place, so that no symmetry could hold it. That lowered the cell's energy by 0.11 eV for the lone Co on Bi, 0.05 eV for the lone Co on Ir, 3.67 eV for the lone Co on O1 and 0.27 eV for the lone Co on O2, and the results above are for those forms. A lower form may still have been missed. Zero-point motion and the entropy of vibrations are left out."]}, "run_times": {"this_property": ["Choice of a supercell: 1 s on 16 vCPUs (AMD EPYC).", "r²SCAN single point (22 atoms, 8×8×8 k-mesh): 7 s on 16 vCPUs (AMD EPYC).", "r²SCAN single point, 20 runs: from 7 s (22 atoms, 8×8×8 k-mesh) to 21 min (88 atoms, 128 k-points, spin-polarised) on 16 vCPUs, summing to 1.7 h.", "r²SCAN relaxation in a fixed cell, 22 runs (88 atoms, 3×3×3 k-mesh): from 29 s (5 steps) to 18 min (spin-polarised, 16 steps) on 16 vCPUs (AMD EPYC), summing to 72 min.", "r²SCAN relaxation in a fixed cell (88 atoms, 3×3×3 k-mesh, spin-polarised, 6 steps): 12 min on 16 vCPUs (AMD EPYC).", "Together these used 51 vCPU-hours.", "Its runs, timed or not, include those on the perfect crystal, but not any shared ones behind its elements' energies and its competing phases."]}}